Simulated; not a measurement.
{"formula": "Hf3Zr13", "space_group": "Amm2", "property": "orbital make-up of the electronic states", "method": {"name": "r²SCAN, with Löwdin's projections of the states", "program": "our DFT code", "known_error": "In our tests on 61 crystals, our DFT code and VASP agreed within 0.05 eV on a centre and 1 point on a share nine times in ten, but another choice of orbitals often changes a share by 10 to 60% of itself, and typically moves a centre by 0.1 eV, or by 0.3 for an early metal's d and 0.7 for a metal's p."}, "notes": ["Our DFT code projects the states on free atoms' orbitals, made orthogonal by Löwdin's method, and our own script averages over energy, so counts and shares are approximate.", "A shell's centre is the mean energy of the middle 80% of its filled states, over all its element's atoms, and its marks are the means around their 10% and 90% points. Its count includes its share of the bonds, so a formally empty shell has one too.", "Energies are from the Fermi level, and states are counted down to −17 eV. A shell may have gaps between its marks, so its centre is a mean and needn't be a level. Weight in a distant band can pull a mark far out, and the centre too.", "Densities of states are of both spins, and are converged to about 5%, except beside narrow peaks and in dips. Those at the Fermi level are averaged over about 0.1 eV, so beside a steep edge they take in its tail.", "The rest of the states lies in shells that aren't named, such as most elements' outer s, or in no orbital, as between the atoms. Most metals' empty p shells aren't projected on, so their neighbours' counts and shares take in part of that weight.", "These states are calculated without spin–orbit coupling, which would split Hf 5d."], "values": {"filled_shells": {"Hf 5d": {"electrons_per_atom": 3.0, "centre_eV": -1.64, "lower_mark_eV": -3.0, "upper_mark_eV": -0.5}, "Zr 4d": {"electrons_per_atom": 3.1, "centre_eV": -1.59, "lower_mark_eV": -2.9, "upper_mark_eV": -0.5}}, "states_at_the_fermi_level_per_eV_per_atom": 0.73, "mean_states_per_eV_per_atom_in_ranges_from_the_fermi_level": {"−1.5 to 0 eV": 1.12, "−0.3 to 0 eV": 0.64, "0 to 0.3 eV": 1.27, "0 to 1.5 eV": 1.58}, "shares_at_the_fermi_level_percent": {"Zr 4d": 75, "Hf 5d": 14, "the rest": 11}, "states_at_the_fermi_level_per_eV_per_atom_of_its_element": {"Hf 5d": 0.53, "Zr 4d": 0.67}}, "structure": {"cell": {"a": 6.473, "b": 10.264, "c": 11.216}, "sites": [["Hf", "2a", 0, 0, 0], ["Hf", "4c", 0.2487, 0, 0.2476], ["Zr", "2a", 0, 0, 0.4977], ["Zr", "2b", 0.5, 0, 0.4976], ["Zr", "2b", 0.5, 0, 0.9993], ["Zr", "4c", 0.2496, 0, 0.7497], ["Zr", "4d", 0, 0.2489, 0.3325], ["Zr", "4e", 0.5, 0.2476, 0.3309], ["Zr", "8f", 0.2491, 0.2486, 0.0821]], "relaxed_in": "r²SCAN", "starting_structure": "a calculated one from the Alexandria database"}, "ground_state": {"method": "r²SCAN", "program": "our DFT code", "energy_above_hull_meV_per_atom": 29, "magnetic_order": "none"}, "notes_on_the_results": {"notes": ["Within 1.5 eV of the Fermi level the density of states, per eV and atom and averaged over about 0.1 eV, is highest (1.80) at +1.45 eV. Within 1.5 eV of the Fermi level it is lowest (0.53) at −0.35 eV."]}, "run_times": {"this_property": ["Our DFT code, r²SCAN single point with density of states (16 atoms, 150 k-points, 810-point k-mesh for the density of states): 2.2 min on 16 vCPUs (AMD EPYC)."]}}